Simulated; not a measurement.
{"formula": "MgNiPdO4", "space_group": "Imma", "property": "phonon spectrum", "method": {"name": "harmonic phonons by finite displacements in r²SCAN+U", "program": "The DFT code for the forces and phonopy 4.13 for the interpolation, with our own scripts for the force constants and sums", "known_error": "In our tests of r²SCAN on magnetic insulators, mostly with a U, the highest optical frequency at Γ, without any longitudinal shift, was typically 1% from the measured one and at worst 35% (17 crystals), and the entropy, which lacks the spins' part, up to 22% too low (4)."}, "notes": ["The force constants are from frozen waves at 5 distinct wavevectors, on a superlattice that is at least 11 Å across.", "The sums over the modes are given whether or not the crystal survives to each temperature, and leave out anharmonicity, thermal expansion and the spins' part.", "An instability between the calculated wavevectors could be missed, as could a weak one to a uniform strain.", "The Debye temperature is that of a Debye spectrum with the same mean frequency, and can lie far from the usual one, which rests on the sound waves.", "Wavevectors q are in the reciprocal axes of the conventional cell.", "The remaining notes are on the crystal's structure and ground state.", "In our tests on oxides of divalent Mn or Ni, the gap in r²SCAN with a U was mostly too narrow, by up to 1.8 eV.", "r²SCAN+U can choose the wrong magnetic order, or give one to a crystal that really has none."], "caution": "Some of these results are doubtful; see the notes after them.", "values": {"has_imaginary_modes": false, "highest_frequency_cm-1": 669, "optical_frequencies_at_gamma_cm-1": [156, 171, 179, 210, 211, 227, 234, 251, 251, 254, 262, 300, 303, 334, 346, 358, 368, 388, 405, 446, 448, 452, 458, 476, 487, 492, 493, 520, 521, 524, 539, 544, 587, 597, 600, 615, 623, 624, 642], "frequencies_at_zone_boundary_cm-1": {"q = (1/2, 0, 1/2)": [82, 87, 142, 148, 167, 172, 199, 213, 231, 240, 240, 258, 266, 304, 310, 324, 333, 336, 360, 369, 377, 412, 419, 450, 460, 462, 463, 488, 499, 507, 520, 523, 534, 540, 559, 571, 590, 604, 606, 625, 648, 669], "q = (0, 1/2, 1/2)": [90, 102, 134, 136, 149, 196, 210, 213, 225, 227, 230, 259, 270, 305, 306, 316, 325, 333, 343, 371, 378, 390, 427, 437, 456, 461, 487, 490, 493, 498, 509, 520, 562, 564, 567, 569, 590, 594, 623, 638, 652, 659], "q = (0, 0, 1)": [99, 129, 134, 138, 185, 201, 208, 210, 210, 222, 239, 258, 276, 296, 323, 327, 328, 344, 354, 359, 367, 417, 421, 431, 436, 468, 475, 478, 499, 499, 514, 515, 545, 548, 571, 594, 596, 597, 603, 628, 633, 657], "q = (1/2, 1/2, 0)": [124, 124, 140, 140, 198, 198, 203, 203, 216, 216, 248, 248, 278, 278, 300, 300, 342, 342, 372, 372, 403, 403, 417, 417, 459, 459, 474, 474, 504, 504, 533, 533, 549, 549, 578, 578, 593, 593, 617, 617, 642, 642]}, "dispersion_cm-1": {"(ζ, 0, 0)": {"ζ = 0": [0, 0, 0, 156, 171, 179, 210, 211, 227, 234, 251, 251, 254, 262, 300, 303, 334, 346, 358, 368, 388, 405, 446, 448, 452, 458, 476, 487, 492, 493, 520, 521, 524, 539, 544, 587, 597, 600, 615, 623, 624, 642], "ζ = 1/2*": [81, 106, 145, 148, 174, 180, 180, 210, 220, 241, 250, 259, 260, 307, 316, 317, 328, 334, 368, 368, 378, 412, 430, 431, 453, 477, 481, 484, 498, 500, 515, 523, 534, 539, 566, 572, 585, 606, 625, 625, 629, 664], "ζ = 1": [99, 129, 134, 138, 185, 201, 208, 210, 210, 222, 239, 258, 276, 296, 323, 327, 328, 344, 354, 359, 367, 417, 421, 431, 436, 468, 475, 478, 499, 499, 514, 515, 545, 548, 571, 594, 596, 597, 603, 628, 633, 657]}, "(0, ζ, 0)": {"ζ = 0": [0, 0, 0, 156, 171, 179, 210, 211, 227, 234, 251, 251, 254, 262, 300, 303, 334, 346, 358, 368, 388, 405, 446, 448, 452, 458, 476, 487, 492, 493, 520, 521, 524, 539, 544, 587, 597, 600, 615, 623, 624, 642], "ζ = 1/2*": [69, 113, 150, 150, 154, 191, 205, 207, 213, 218, 240, 264, 276, 290, 307, 316, 332, 332, 342, 369, 382, 410, 411, 426, 456, 460, 489, 490, 492, 495, 514, 532, 562, 567, 567, 580, 594, 595, 616, 638, 641, 653], "ζ = 1": [99, 129, 134, 138, 185, 201, 208, 210, 210, 222, 239, 258, 276, 296, 323, 327, 328, 344, 354, 359, 367, 417, 421, 431, 436, 468, 475, 478, 499, 499, 514, 515, 545, 548, 571, 594, 596, 597, 603, 628, 633, 657]}, "(0, 0, ζ)": {"ζ = 0": [0, 0, 0, 156, 171, 179, 210, 211, 227, 234, 251, 251, 254, 262, 300, 303, 334, 346, 358, 368, 388, 405, 446, 448, 452, 458, 476, 487, 492, 493, 520, 521, 524, 539, 544, 587, 597, 600, 615, 623, 624, 642], "ζ = 1/2*": [69, 75, 119, 140, 170, 190, 205, 206, 218, 230, 242, 251, 257, 289, 320, 327, 339, 341, 350, 355, 376, 404, 439, 445, 447, 459, 472, 484, 495, 496, 513, 516, 542, 544, 547, 593, 598, 598, 611, 627, 639, 644], "ζ = 1": [99, 129, 134, 138, 185, 201, 208, 210, 210, 222, 239, 258, 276, 296, 323, 327, 328, 344, 354, 359, 367, 417, 421, 431, 436, 468, 475, 478, 499, 499, 514, 515, 545, 548, 571, 594, 596, 597, 603, 628, 633, 657]}}, "density_of_states": {"bin_width_cm-1": 40, "percent_of_modes": [0, 1, 3, 6, 6, 9, 6, 6, 9, 5, 5, 8, 9, 8, 8, 7, 4]}, "mean_frequency_cm-1": 388, "mean_frequency_by_element_cm-1": {"Mg": 332, "Ni": 235, "Pd": 271, "O": 470}, "debye_temperature_of_the_mean_frequency_K": 744, "widest_gap_cm-1": 0, "zero_point_energy_meV_per_atom": 72.2, "vibrational_free_energy_meV_per_atom": {"50 K": 72, "100 K": 71, "200 K": 65, "298 K": 52, "600 K": -23, "1000 K": -177}, "vibrational_entropy_J_per_K_mol_atoms": {"50 K": 0.6, "100 K": 2.9, "200 K": 9.5, "298 K": 16.0, "600 K": 30.7, "1000 K": 42.8}, "isochoric_heat_capacity_J_per_K_mol_atoms": {"50 K": 1.5, "100 K": 5.7, "200 K": 13.8, "298 K": 18.4, "600 K": 23.0, "1000 K": 24.2}, "isochoric_specific_heat_at_298_K_J_per_g_K": 0.509, "mean_on_site_force_constant_N_per_m": {"Mg": 181, "Ni": 224, "Pd": 609, "O": 225}, "rms_displacement_along_one_axis_at_298_K_Å": null, "rms_displacement_along_one_axis_at_0_K_Å": null, "rms_displacement_by_axis_at_298_K_Å": null}, "structure": {"cell": {"a": 5.896, "b": 6.024, "c": 8.585}, "sites": [["Mg", "4e", 0, 0.25, 0.6405], ["Ni", "4c", 0.25, 0.25, 0.25], ["Pd", "4a", 0, 0, 0], ["O", "8h", 0, 0.0179, 0.2331], ["O", "8i", 0.2276, 0.25, 0.0038]], "relaxed_in": "r²SCAN+U (U = 2.4 eV on Ni)", "starting_structure": "a calculated one from the Alexandria database"}, "ground_state": {"method": "r²SCAN+U", "program": "dft", "energy_above_hull_meV_per_atom": 10, "magnetic_order": "antiferromagnetic"}, "notes_on_the_results": {"notes": ["No Born charges could be had, so the LO–TO splitting is left out near Γ, and the top of each band of modes may be too low. So may the highest frequency, and any gap between the bands may be too wide or not be real.", "No mode is imaginary at the wavevectors that were calculated. Between them the interpolation dips to 8i cm⁻¹ in a few modes, which is probably its own error.", "The zone's boundary is listed only where a wave doubles the cell. The softest mode there has 53% of its kinetic energy on Pd, 25% on O and 16% on Ni.", "The spectrum has no gap wider than 6 cm⁻¹.", "The displacements are unsettled and may be far off, and the sums at 50 to 200 K are less sure than the rest, since they rest on the longest waves, which the interpolation makes too soft.", "The forces are those of its calculated antiferromagnetic order at 0 K.", "The dispersion's lines are in the reciprocal axes of the conventional cell, and run from Γ up to the wave that doubles the primitive cell. A point with * is interpolated, which is least sure for the lowest branches, and can make a real mode imaginary. Here the interpolation may well make the lowest modes too soft. Without the LO–TO splitting, its longitudinal modes may be too low at ζ = 0, and any interpolated point is less sure."]}, "run_times": {"this_property": ["r²SCAN+U single point, 65 runs (spin-polarised): from 62 s (28 atoms, 192 k-points) to 8.0 min (56 atoms, 96 k-points) on 16 vCPUs, summing to 3.3 h.", "PBEsol+U single point, 2 runs (28 atoms, 36 k-points, spin-polarised): 35 to 44 s each on 4 vCPUs (Intel Xeon).", "PBEsol+U single point, 2 runs (28 atoms, spin-polarised): 17 s (144 k-points) and 27 s (192 k-points) on 16 vCPUs.", "PBEsol+U search for the lowest filling of the orbitals (28 atoms, 8 k-points, spin-polarised, light settings): 39 s on 4 vCPUs (Intel Xeon).", "PBEsol+U relaxation (28 atoms, 72 k-points, spin-polarised, 6 steps): 18 s on 16 vCPUs (AMD EPYC).", "PBEsol+U single point with band energies, 3 runs (28 atoms, 144 k-points, spin-polarised): from 17 s (bands at 30 k-points) to 85 s (bands at 108 k-points) on 16 vCPUs, summing to 2.0 min.", "phonopy, phonon spectrum and thermal properties from given force constants (14 atoms): 2 s on 4 vCPUs (AMD EPYC).", "phonopy, phonon density of states from given force constants (14 atoms): 2 s on 4 vCPUs (AMD EPYC).", "phonopy, phonon dispersion from given force constants (14 atoms): 2 s on 4 vCPUs (AMD EPYC).", "Together these used 54 vCPU-hours."]}}